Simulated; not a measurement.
{"formula": "Mg2HgZnSe4", "space_group": "I-42m", "property": "point defect", "of": {"defect": "Se vacancy"}, "method": {"name": "DD-RSH-CAM supercell at one k-point, with the atoms held where r²SCAN+rVV10 left them after a search in PBEsol, and corrected for its size", "program": "VASP 6.6.1, with our DFT code for the band gap and the permittivities, and pydefect 0.10.1 for the correction", "known_error": "Seven anion vacancies' levels were 0.2 eV from measured ones on average."}, "notes": ["Charges from +2 to 0 were calculated, in a supercell of 48 atoms whose images lie 11.1 Å apart. There, at one mean-value k-point, away from Γ, VASP relaxed eight defect structures with PBEsol, and then, with r²SCAN+rVV10, the best at each charge that the defect held. A relaxation stops, often at its first step in the second functional, once it is predicted to gain under 4 meV more in the first or 8 meV in the second, and that gain is counted. One that runs out of steps may have up to 50 meV left. The size correction (after Kumagai and Oba) uses a static permittivity of 9.8 to 10.1 by axis.", "VASP then ran DD-RSH-CAM on four of the defect's structures and on the perfect cell, with the atoms held. Those are the states that were stable in r²SCAN or might become so, and the hybrid hasn't tested any other charge. The valence-band top is the perfect cell's highest level, moved by r²SCAN's step from its k-point to the true top, and the gap of 2.8 eV is DD-RSH-CAM's by our DFT code. These values leave out spin–orbit coupling, which narrows the ground state's gap by 0.11 eV. DD-RSH-CAM's share of exact exchange falls from 100% at short range to 17% at long range, which is the inverse of the crystal's electronic permittivity, and is half way between at 0.4 Å.", "Only the nearest neighbours are listed, so longer bonds may be left out.", "The remaining notes are on the crystal's structure and ground state.", "The gap in r²SCAN+rVV10 is typically 20 to 30% too narrow, by our tests.", "With spin–orbit coupling a gap in r²SCAN+rVV10 is usually too narrow, so it needn't be nearer the real one than the gap without."], "caution": "Some of these results are doubtful; see the notes after them.", "structure": {"cell": {"a": 5.936, "c": 11.681}, "sites": [["Mg", "4d", 0, 0.5, 0.25], ["Hg", "2a", 0, 0, 0], ["Zn", "2b", 0, 0, 0.5], ["Se", "8i", 0.2338, 0.2338, 0.3747]], "relaxed_in": "r²SCAN+rVV10", "starting_structure": "a calculated one from the Alexandria database"}, "values": {"host_band_gap_eV": 2.76, "stable_charges": [2, 0], "further_charges_may_be_stable": true, "transition_levels": [{"charges": "+2/0", "above_valence_band_eV": 1.57, "below_conduction_band_eV": 1.19}]}, "ground_state": {"method": "r²SCAN+rVV10", "program": "our DFT code", "energy_above_hull_meV_per_atom": 29, "magnetic_order": "none"}, "notes_on_the_results": {"notes": ["As the Fermi level rises through the gap, the defect's charge goes from +2 to 0. (+2/0) lies 1.57 eV above the valence-band top and 1.19 eV below the conduction-band bottom. It takes more than one electron at once (negative U), and there the charge +1 lies 0.52 eV higher. No negative state was found to be stable in the gap.", "Counting from the valence-band top, the study from r²SCAN+rVV10's energies, in HSE06's gap of 2.1 eV, has (+2/0) at 0.92 eV. That puts (+2/0) 1.22 eV below HSE06's conduction-band bottom.", "At a charge of +2, its nearest Zn (at first 2.45 Å away) moves about 0.6 Å outwards, its 2 nearest Mg (at first 2.56 Å away) move about 0.6 Å outwards, and its nearest Hg (at first 2.67 Å away) moves about 0.65 Å outwards. At a charge of 0, one Hg atom nearby moves 1.3 Å towards the site, and then has 2 Mg at 2.99 Å and 3 Se at 3.11 Å.", "No run was made at a negative charge, since the search stops where PBEsol shows no level of the defect's own for more electrons, so such a state isn't ruled out."]}, "run_times": {"this_property": ["Our DFT code, r²SCAN DFPT permittivity and Born charges with their ground state (8 atoms, 75 k-points, 7×7×7 k-mesh for the density and further k-points of its own for the field's response): 94 s on 4 vCPUs (AMD EPYC).", "Our DFT code, RPA@r²SCAN dielectric matrix at one q-point with its ground state (8 atoms, 4 k-points, 859 empty bands, 150 eV screening cutoff): 16 s on 16 vCPUs (AMD EPYC).", "Our DFT code, DD-RSH-CAM single point (8 atoms, 75 k-points): 40 s on 16 vCPUs (AMD EPYC).", "Our DFT code, r²SCAN single point, 2 runs (8 atoms): 8 s (75 k-points) and 9 s (200 k-points) on 4 vCPUs (Intel Xeon 6975P-C).", "Our DFT code, r²SCAN single point with band energies, 3 runs (8 atoms): from 9 s (75 k-points, bands at 3 k-points) to 15 s (75 k-points, bands at 49 k-points) on 4 vCPUs, summing to 33 s.", "Our DFT code, HSE06 single point (8 atoms, 75 k-points): 30 s on 16 vCPUs (AMD EPYC).", "Our DFT code, r²SCAN DFPT Γ-point phonons, permittivity and Born charges with their ground state (8 atoms, 75 k-points, 7×7×7 k-mesh for the density and further k-points of its own for the field's response): 88 s on 4 vCPUs (AMD EPYC 9R45).", "pydefect, finite-size charge corrections, 13 runs: 2 to 5 s each on 4 vCPUs (AMD EPYC), summing to 38 s.", "Its runs, timed or not, include those on the perfect crystal, and the semilocal search for the defect's structures."]}}